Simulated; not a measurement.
{"formula": "Cs2In2Bi2O", "space_group": "C2/m", "property": "relaxed structure and formation energy", "method": {"name": "r²SCAN+rVV10", "program": "dft"}, "notes": ["A learned potential took the relaxation's first steps, and DFT finished it. No distortion of lower symmetry was looked for, except any that an order of spins or orbitals brings, so the crystal may be unstable against one.", "The values with spin–orbit coupling rest on a further run, with no atom moved. All the others leave it out.", "The hull is built from a list of measured and predicted phases of these elements, in the same method. Most of those were relaxed by a learned potential and then loosely by DFT, which in a few left the potential's cell as it was.", "Without spin–orbit coupling, which lowers free atoms of Tl, Pb, Bi and Po, the cohesive energy is too high.", "The formation energy is relative to bcc Cs, fcc In, rhombohedral Bi and O₂ molecules.", "Our list of phases has no other structure of this formula, so none was compared.", "Its two gaps alone don't show whether spin–orbit coupling has inverted the bands.", "Without spin–orbit coupling, the gap in r²SCAN+rVV10 of a compound of Pb, Bi or Po can be far wider than the real one, as it is in PbTe and Bi₂Te₃.", "With spin–orbit coupling a gap in r²SCAN+rVV10 is usually too narrow, unless the bands are inverted, so it needn't be nearer the real one than the gap without."], "caution": "Some of these results are doubtful; see the notes after them.", "structure": {"cell": {"a": 13.781, "b": 4.734, "c": 8.656, "beta": 121.93}, "sites": [["Cs", "4i", 0.4546, 0, 0.7104], ["In", "4i", 0.1697, 0, 0.0645], ["Bi", "4i", 0.1918, 0, 0.7358], ["O", "2a", 0, 0, 0]], "relaxed_in": "r²SCAN+rVV10", "before_relaxation": {"source": "a calculated one from the Alexandria database", "space_group": "C2/m", "cell": {"a": 14.03, "b": 4.807, "c": 9.081, "beta": 122.15}, "sites": [["Cs", "4i", 0.4508, 0, 0.7118], ["In", "4i", 0.1694, 0, 0.0616], ["Bi", "4i", 0.1909, 0, 0.7422], ["O", "2a", 0, 0, 0]]}}, "values": {"formation_energy_eV_per_atom": -0.809, "energy_above_hull_meV_per_atom": 21, "cohesive_energy_eV_per_atom": 2.92, "band_gap_eV": 0.62, "gap_is_direct": false, "least_direct_gap_eV": 0.69, "density_g_per_cm3": 6.44, "volume_Å3_per_atom": 34.23, "magnetic_order": "none", "formation_energy_with_spin_orbit_eV_per_atom": -0.809, "band_gap_with_spin_orbit_eV": 0.22, "least_direct_gap_with_spin_orbit_eV": 0.22, "dimensions_of_bonding": 3, "is_polar": false, "nearest_neighbours_Å": {"In–O": 2.1, "In–Bi": 2.96, "Cs–O": 3.26}, "neighbours": {"Cs": "2 O at 3.26 Å (93° apart), 5 Bi (1 at 3.74, 2 at 3.95 and 2 at 4.04 Å) and 4 In (2 at 3.76 and 2 at 3.98 Å) [1 more Bi at 4.69 Å]", "In": "1 O at 2.10 Å and 3 Bi (2 at 2.96 and 1 at 3.02 Å) [InOBi₃ tetrahedron, angles 101 to 116°]", "Bi": "3 In (2 at 2.96 and 1 at 3.02 Å) and 5 Cs (1 at 3.74, 2 at 3.95 and 2 at 4.04 Å) [1 more Cs at 4.69 Å]", "O": "2 In at 2.10 Å (180° apart) and 4 Cs at 3.26 Å [OIn₂Cs₄ octahedron, angles 86 to 94°]"}, "shortest_distances_of_other_pairs_Å": {"In–In": 3.79}, "lowest_mixture_of_other_formulas": [{"formula": "Cs7In4Bi6", "space_group": "P-1", "share_of_atoms": 0.607, "formation_energy_eV_per_atom": -0.53, "structure_is_from": "the Materials Project"}, {"formula": "In2O3", "space_group": "Ia-3", "share_of_atoms": 0.238, "formation_energy_eV_per_atom": -1.909, "structure_is_from": "the Materials Project"}, {"formula": "CsIn2Bi2", "space_group": "I4/mmm", "share_of_atoms": 0.119, "formation_energy_eV_per_atom": -0.338, "structure_is_from": "Alexandria"}, {"formula": "CsBi2", "space_group": "Fd-3m", "share_of_atoms": 0.036, "formation_energy_eV_per_atom": -0.383, "structure_is_from": "the Materials Project"}], "energy_above_that_mixture_meV_per_atom": 21}, "notes_on_the_results": {"notes": ["With a gap as narrow as this crystal's, r²SCAN+rVV10 can put the wrong valley lowest, as it does in Ge.", "No moments survive from a start with parallel spins.", "The band gap is indirect, from Γ to a point near k = (1.06, 0, −0.2). The least direct gap lies at Γ. Here k is in the reciprocal axes of the conventional cell."], "on_the_method": {"known_error": "On compounds with a large volume per atom in our tests, it missed measured formation enthalpies by 0.06 eV per atom and volumes by 1.7% on average. Its competing phases and elements may have used any of our builds. Put on one zero, their energies agreed within 0.13 meV per atom in nine of ten, but about one magnetic run in fifty ended in another state."}}, "run_times": {"relaxation_and_ground_state": ["The learned potential PET-MAD, first guess at the structure, which DFT may not use (7 atoms): 13 s on 4 vCPUs (AMD EPYC).", "r²SCAN+rVV10 single point, 3 runs (7 atoms): from 14 s (60 k-points) to 26 s (45 k-points, spin-polarised) on 4 vCPUs (Intel Xeon), summing to 57 s.", "r²SCAN+rVV10 relaxation (7 atoms, 72 k-points, 9 steps): 19 s on 16 vCPUs (Intel Xeon).", "r²SCAN+rVV10 single point with band energies (7 atoms, 108 k-points, bands at 178 k-points): 16 s on 16 vCPUs (Intel Xeon).", "r²SCAN+rVV10 single point with band energies, 2 runs (7 atoms, 108 k-points): 12 s (bands at 10 k-points) and 18 s (bands at 21 k-points) on 4 vCPUs (Intel Xeon).", "r²SCAN+rVV10+SOC single point with band energies, 2 runs (7 atoms, 60 k-points): 10 s (bands at 11 k-points) and 17 s (with a search for the band edges over many further k-points) on 16 vCPUs (Intel Xeon).", "Together these used 23 vCPU-minutes."]}}